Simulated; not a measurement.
{"formula": "CaRhTeO6", "space_group": "P-31c", "property": "band gap and magnetic moments under pressure", "method": {"name": "r²SCAN, from cells of slightly less and more volume with the shape and atoms relaxed, at 0 K", "program": "dft", "known_error": "In our tests of r²SCAN on nine mostly stiff crystals without moments, the gap's dE/d ln V was on average 1.0 eV from the measured one and its dE/dP 7 meV per GPa, though a soft crystal's error per GPa can be many times that, and those tests say nothing of a magnet's slopes."}, "notes": ["The slopes leave out spin–orbit coupling, which can change them.", "The remaining notes are on the crystal's structure and ground state.", "The magnetic orders were compared without spin–orbit coupling, which is strong on Rh, and can change which is lowest.", "r²SCAN can choose the wrong magnetic order, or give one to a crystal that really has none."], "caution": "The crystal's structure or ground state is in some doubt; see the notes after the results.", "values": {"gap_slope_with_pressure_meV_per_GPa": -12.3, "gap_slope_with_log_volume_eV": 1.23, "least_direct_gap_slope_with_log_volume_eV": 1.13, "log_moment_slope_with_log_volume": 0.08, "hydrostatic_bulk_modulus_GPa": 100}, "structure": {"cell": {"a": 5.178, "c": 10.044}, "sites": [["Ca", "2b", 0, 0, 0], ["Rh", "2c", "1/3", "2/3", 0.25], ["Te", "2d", "2/3", "1/3", 0.25], ["O", "12i", 0.0073, 0.3696, 0.6433]], "relaxed_in": "r²SCAN", "starting_structure": "a calculated one from the Alexandria database"}, "ground_state": {"method": "r²SCAN", "program": "dft", "energy_above_hull_meV_per_atom": 16, "band_gap_eV": 0.23, "band_gap_with_spin_orbit_eV": 0.22, "magnetic_order": "ferromagnetic", "kind_of_order_is_decided_in_this_method": false}, "notes_on_the_results": {"notes": ["With 1% less and more volume (steps of 0.01 in ln V), and the shape and atoms relaxed, in the same magnetic order, the pressure changes by +1.02 and −0.98 GPa, which is a bulk modulus of 100 GPa. Each 1% of volume changes a by 0.15% and c by 0.70%.", "The r²SCAN gap changes by −12 meV when squeezed and by +12 meV when stretched, so dE/d ln V is 1.23 eV and dE/dP is −12.3 meV per GPa.", "The least direct gap changes by −11 meV when squeezed and by +11 meV when stretched, so its dE/d ln V is 1.13 eV and its dE/dP is −11.3 meV per GPa.", "The integral of the spin density's size, which is 0.12 μB per atom, changes by −0.08% when squeezed and by +0.08% when stretched, so d ln m/d ln V is 0.08. The net moment doesn't change.", "The remaining notes are on the crystal's structure and ground state.", "The magnetic order is undecided, since the lowest states are too close to rank with confidence.", "The gap depends on the order: in r²SCAN and on the same k-points, another state, with opposed spins and no net moment, has a gap that is 0.12 eV wider.", "A distortion to a lower symmetry strains the crystal by up to 1.3% and shifts atoms by up to 0.05 Å, which is averaged out in the structure that is given.", "Without a U, the gap in r²SCAN of a compound with moments on an open d shell can be several times too narrow."]}, "run_times": {"this_property": ["r²SCAN relaxation in a fixed cell, 7 runs (18 atoms, 180 k-points, spin-polarised): from 17 s (1 step) to 60 s (8 steps) on 16 vCPUs (AMD EPYC), summing to 4.5 min.", "r²SCAN single point with band energies, 3 runs (18 atoms, 180 k-points, bands at 147 k-points, spin-polarised): 32 to 34 s each on 16 vCPUs (AMD EPYC), summing to 99 s.", "Together these used 98 vCPU-minutes."]}}